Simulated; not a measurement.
{"formula": "Zr2Pd3Ga4", "space_group": "Cmce", "property": "electric field gradients and quadrupole couplings", "method": {"name": "r²SCAN", "program": "our DFT code", "known_error": "In our tests on 74 crystals, 83 quadrupole couplings of various elements lay typically 10% from the measured ones, and within 25% four times in five, though small ones can be far off."}, "notes": ["The gradients are for atoms at rest. Vzz is the tensor's principal value of largest size. A coupling is the size of eQVzz/h, for the isotope's tabulated quadrupole moment Q (Stone, IAEA, INDC(NDS)-0833, 2021). A site's number counts its element's sites in the structure's order."], "caution": "Some of these results are doubtful; see the notes after them.", "values": {"sites": {"Zr": {"Vzz_1e21_V_per_m2": 7.1, "asymmetry": 1.0, "isotope": "91Zr", "quadrupole_coupling_size_MHz": 30.2, "highest_NQR_line_MHz": 8.0}, "Pd1": {"Vzz_1e21_V_per_m2": 3.49, "asymmetry": 0.43, "isotope": "105Pd", "quadrupole_coupling_size_MHz": 55.7, "highest_NQR_line_MHz": 16.1}, "Pd2": {"Vzz_1e21_V_per_m2": 4.99, "asymmetry": 0.03, "isotope": "105Pd", "quadrupole_coupling_size_MHz": 79.6, "highest_NQR_line_MHz": 23.9}, "Ga1": {"Vzz_1e21_V_per_m2": 5.42, "asymmetry": 0.65, "Vzz_axis": "at 48° to its shortest bond (to Pd)", "isotope": "69Ga", "quadrupole_coupling_size_MHz": 22.4, "highest_NQR_line_MHz": 12.0}, "Ga2": {"Vzz_1e21_V_per_m2": -1.75, "asymmetry": 0.78, "Vzz_axis": "at 72° to its shortest bond (to Pd)", "isotope": "69Ga", "quadrupole_coupling_size_MHz": 7.22, "highest_NQR_line_MHz": 3.96}}}, "structure": {"cell": {"a": 5.54, "b": 14.785, "c": 7.299}, "sites": [["Zr", "8f", 0, 0.1002, 0.4007], ["Pd", "4a", 0, 0, 0], ["Pd", "8e", 0.25, 0.2652, 0.25], ["Ga", "8e", 0.25, 0.4373, 0.25], ["Ga", "8f", 0, 0.1742, 0.0235]], "relaxed_in": "r²SCAN", "starting_structure": "a calculated one from the Alexandria database"}, "ground_state": {"method": "r²SCAN", "program": "our DFT code", "energy_above_hull_meV_per_atom": 37, "magnetic_order": "none"}, "notes_on_the_results": {"notes": ["By Löwdin's projections, Ga1's p orbital along the axis of Vzz holds 0.68 electrons, and the two across it 0.85 each on average; Ga2's p orbital along the axis of Vzz holds 0.83 electrons, and the two across it 0.76 each on average. These counts move charge from anions to cations, so they compare only between sites with like neighbours, and to about 0.03 electron. In our tests an imbalance of under 0.2 electron followed the gradient poorly.", "The gradient at Pd1 and Pd2 is what is left of large parts that cancel. In our repeats of gradients over 0.3 × 10²¹ V/m² that passed our other checks, our DFT code's and VASP's sizes differed by over a quarter at 3 of 36 sites of Pd and 12 of 55 of Pt.", "At Zr, Pd1 and Pd2, a coarser mesh of k-points may change the gradient by up to a quarter, or by 0.04 × 10²¹ V/m² where it is small.", "Where the asymmetry is near 1, Vzz's sign and axis say little."]}, "run_times": {"this_property": ["Our DFT code, r²SCAN single point with electric field gradients, 2 runs (18 atoms): 20 s (320 k-points) and 47 s (648 k-points) on 16 vCPUs (Intel Xeon).", "Our DFT code, r²SCAN single point (18 atoms, 320 k-points): 52 s on 16 vCPUs (Intel Xeon).", "Together these used 32 vCPU-minutes."]}}